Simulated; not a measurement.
{"formula": "Ca2Ni3RhGe4", "space_group": "P-4m2", "property": "relaxed structure and formation energy", "method": {"name": "r²SCAN", "program": "dft", "known_error": "On alloys and other crystals with few anions or none in our tests, it missed measured formation enthalpies by 0.05 eV per atom and volumes by 1.5% on average. Its competing phases and elements may have used any of our builds. Put on one zero, their energies agreed within 0.13 meV per atom in nine of ten, but about one magnetic run in fifty ended in another state."}, "notes": ["A learned potential took the relaxation's first steps, and DFT finished it. No distortion of lower symmetry was looked for, except any that an order of spins or orbitals brings, so the crystal may be unstable against one.", "The hull is built from a list of measured and predicted phases of these elements, in the same method. Most of those were relaxed by a learned potential and then loosely by DFT, which in a few left the potential's cell as it was.", "In our tests the cohesive energies of 22 transition metals missed by 0.4 eV per atom on average, and a compound carries its elements' errors in proportion.", "The states at the Fermi level are averaged over about 0.1 eV.", "A label such as Ni1 counts that element's sites, in the structure's order.", "The formation energy is relative to fcc Ca, ferromagnetic fcc Ni, fcc Rh and diamond Ge.", "Our list of phases has no other structure of this formula, so none was compared."], "values": {"formation_energy_eV_per_atom": -0.607, "energy_above_hull_meV_per_atom": 28, "cohesive_energy_eV_per_atom": 4.52, "band_gap_eV": 0.0, "states_at_fermi_level_per_eV_per_atom": 0.42, "unenhanced_sommerfeld_coefficient_mJ_per_K2_per_mol_of_atoms": 0.99, "density_g_per_cm3": 6.59, "volume_Å3_per_atom": 16.37, "magnetic_order": "none", "dimensions_of_bonding": 3, "is_polar": false, "nearest_neighbours_Å": {"Ni–Ge": 2.37, "Rh–Ge": 2.44, "Ca–Ni": 3.08}, "neighbours": {"Ca": "6 Ni (4 at 3.08 and 2 at 3.27 Å), 8 Ge (4 at 3.10 and 4 at 3.17 Å) and 2 Rh at 3.27 Å", "Ni1": "4 Ge at 2.44 Å, 4 Rh at 2.86 Å and 4 Ca at 3.27 Å", "Ni2": "5 Ge (1 at 2.37 and 4 at 2.39 Å) and 4 Ca at 3.08 Å", "Rh": "4 Ge at 2.44 Å, 4 Ni at 2.86 Å and 4 Ca at 3.27 Å", "Ge1 and Ge2": "4 Ni at 2.39 Å, 4 Ge at 2.86 Å and 4 Ca at 3.17 Å [distorted cuboctahedron]", "Ge3": "3 Ni (1 at 2.37 and 2 at 2.44 Å), 2 Rh at 2.44 Å and 4 Ca at 3.10 Å"}, "shortest_distances_of_other_pairs_Å": {"Ni–Ni": 3.83}, "lowest_mixture_of_other_formulas": [{"formula": "CaNi2Ge2", "space_group": "I4/mmm", "share_of_atoms": 0.75, "formation_energy_eV_per_atom": -0.557, "structure_is_from": "the Materials Project"}, {"formula": "CaRh2Ge2", "space_group": "I4/mmm", "share_of_atoms": 0.25, "formation_energy_eV_per_atom": -0.867, "structure_is_from": "the Materials Project"}], "energy_above_that_mixture_meV_per_atom": 28}, "structure": {"cell": {"a": 4.039, "c": 10.031}, "sites": [["Ca", "2g", 0, 0.5, 0.2568], ["Ni", "1a", 0, 0, 0], ["Ni", "2g", 0, 0.5, 0.627], ["Rh", "1b", 0.5, 0.5, 0], ["Ge", "1c", 0.5, 0.5, 0.5], ["Ge", "1d", 0, 0, 0.5], ["Ge", "2g", 0, 0.5, 0.8637]], "relaxed_in": "r²SCAN", "before_relaxation": {"source": "a calculated one from the Alexandria database", "space_group": "P-4m2", "cell": {"a": 4.068, "c": 10.194}, "sites": [["Ca", "2g", 0, 0.5, 0.2569], ["Ni", "1a", 0, 0, 0], ["Ni", "2g", 0, 0.5, 0.6292], ["Rh", "1b", 0.5, 0.5, 0], ["Ge", "1c", 0.5, 0.5, 0.5], ["Ge", "1d", 0, 0, 0.5], ["Ge", "2g", 0, 0.5, 0.8638]]}}, "notes_on_the_results": {"notes": ["No lower state came from starting with parallel or opposed spins."]}, "run_times": {"relaxation_and_ground_state": ["The learned potential PET-OMat, first guess at the structure, which DFT may not use (10 atoms): 10 s on 4 vCPUs (AMD EPYC).", "r²SCAN single point, 10 runs: from 14 s (10 atoms, 196 k-points, light settings) to 80 s (20 atoms, 100 k-points, spin-polarised, light settings) on 4 vCPUs (AMD EPYC), summing to 5.1 min.", "r²SCAN single point (20 atoms, 128 k-points, spin-polarised, light settings): 30 s on 16 vCPUs (AMD EPYC).", "r²SCAN relaxation, 2 runs (10 atoms, 5 steps): 10 s (256 k-points) and 23 s (576 k-points) on 16 vCPUs (AMD EPYC).", "r²SCAN single point with band energies (10 atoms, 256 k-points, bands at 148 k-points): 15 s on 16 vCPUs (AMD EPYC).", "Together these used 42 vCPU-minutes."]}}